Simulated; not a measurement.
{"material": "amorphous Sn₀.₆Nb₀.₄O₂.₂ on monolayer WS₂", "family": "amorphous insulators on monolayer channels", "design": {"channel": "WS2", "host": "Sn", "guest": "Nb", "share": 0.4, "nitrogen": 0}, "what": "one cell of amorphous Sn₀.₆Nb₀.₄O₂.₂", "formula": "Nb14Sn21O77", "method": "Quenched from the melt with the learned potential PET-MAD, which also gave the vibrations, and relaxed with its cell in r²SCAN (our DFT code). The gap with vibrations is from one snapshot, so its difference from the gap at rest is noisy. A gap is at Γ. It passes over one filled level for every 20 anions, and up to as many empty ones that are spread over fewer than ten atoms. The optical permittivity is from r²SCAN in VASP.", "check_against_measurements": {"summary": "This method failed its check, against 20 barriers for holes by photoemission on MoS₂ and WS₂ of one or more layers. A change of insulator was 1.31 eV off (root mean square), where 0.5 was allowed and predicting no change gives 1.28. The values were 1.0 eV off, and the worst, one each of TiO₂ and ZnO, 2.5 eV. Three changes of channel on silica were 0.95 eV off, against 0.57. Six conduction edges by internal photoemission were from 0.4 eV too low to 1.4 eV too high. These figures are from before hydrogen was tethered to the anions in the melt. The channel's gap, which the barrier for electrons subtracts, is unchecked, as are the density, the permittivity and the bonds.", "properties": {}}, "caveats": ["By our own rule, a cell is partly crystallised if its cations' strongest Bragg peak is over half a perfect crystal's. Glassy ones have 0.15 to 0.4 of it, and some lie between.", "The hybrid's gaps of these glasses can miss those of real films by about 2 eV either way. Silica's is 9.9 eV against a measured 8.9 (Afanas'ev and Stesmans, 2000)."], "quench_ps": 14.7, "partly_crystallised": false, "density_g_cm3": 5.066, "optical_permittivity_zz": 3.916, "gap_ev": {"r2scan": 2.743, "hse06": 3.795, "dielectric_dependent_pbe0": 4.591, "dielectric_dependent_pbe0_with_vibrations": 4.296}, "cations": {"Nb": {"anions_around": 5.857, "median_bond_angstrom": 1.969}, "Sn": {"anions_around": 5.476, "median_bond_angstrom": 2.057}}, "largest_force_left_ev_angstrom": 0.046, "structure_from_learned_potential": {"lattice_angstrom": [[11.868, 0.0, 0.0], [0.0, 11.868, 0.0], [0.0, 0.0, 11.868]], "sites_fractional": [["O", 0.7569, 0.965, 0.1919], ["Nb", 0.5554, 0.8355, 0.4591], ["Nb", 0.3942, 0.5661, 0.4934], ["Nb", 0.113, 0.1398, 0.4351], ["Sn", 0.8739, 0.862, 0.2399], ["O", 0.4406, 0.178, 0.9019], ["O", 0.3881, 0.1677, 0.0913], ["O", 0.2128, 0.0729, 0.3354], ["Sn", 0.6891, 0.3815, 0.2159], ["O", 0.8627, 0.5457, 0.7194], ["O", 0.4347, 0.8895, 0.1387], ["O", 0.8204, 0.3384, 0.9275], ["Sn", 0.6258, 0.6644, 0.1994], ["O", 0.4922, 0.7331, 0.9158], ["O", 0.9377, 0.5333, 0.976], ["O", 0.688, 0.5304, 0.847], ["O", 0.1143, 0.7712, 0.4296], ["O", 0.3948, 0.4193, 0.4324], ["O", 0.9167, 0.0195, 0.9332], ["Nb", 0.5652, 0.156, 0.0125], ["Sn", 0.1617, 0.2201, 0.7469], ["Sn", 0.0158, 0.8727, 0.538], ["Nb", 0.0282, 0.0659, 0.0731], ["Nb", 0.8344, 0.6947, 0.4509], ["O", 0.5114, 0.4901, 0.9872], ["O", 0.3406, 0.6067, 0.8242], ["O", 0.971, 0.4047, 0.4753], ["O", 0.5717, 0.0796, 0.1554], ["O", 0.7504, 0.5793, 0.5191], ["Nb", 0.9044, 0.4006, 0.0491], ["O", 0.1271, 0.6093, 0.1272], ["Sn", 0.2674, 0.8066, 0.493], ["O", 0.3339, 0.7054, 0.6111], ["O", 0.7426, 0.4752, 0.0752], ["O", 0.1442, 0.5079, 0.3036], ["O", 0.0631, 0.3804, 0.0775], ["Sn", 0.2981, 0.1704, 0.2283], ["O", 0.2972, 0.7533, 0.0083], ["O", 0.7813, 0.1573, 0.7376], ["O", 0.8665, 0.3693, 0.2098], ["Sn", 0.1353, 0.769, 0.0539], ["O", 0.0767, 0.7417, 0.8937], ["Sn", 0.449, 0.7183, 0.7415], ["Sn", 0.2511, 0.5102, 0.714], ["O", 0.5328, 0.9879, 0.9639], ["O", 0.0878, 0.1855, 0.5979], ["O", 0.9428, 0.2011, 0.041], ["O", 0.9636, 0.9591, 0.6932], ["Sn", 0.4058, 0.0231, 0.6833], ["Sn", 0.97, 0.6157, 0.8287], ["O", 0.248, 0.3284, 0.2172], ["O", 0.9781, 0.0049, 0.2007], ["O", 0.5515, 0.0913, 0.7174], ["O", 0.9919, 0.1927, 0.7858], ["O", 0.5408, 0.7776, 0.2949], ["Sn", 0.3913, 0.608, 0.9914], ["O", 0.3738, 0.8723, 0.3847], ["O", 0.5919, 0.9627, 0.3613], ["O", 0.6088, 0.2983, 0.0898], ["O", 0.2744, 0.0928, 0.7759], ["O", 0.7684, 0.727, 0.2864], ["O", 0.475, 0.8991, 0.5803], ["O", 0.4225, 0.1957, 0.3412], ["O", 0.9485, 0.6218, 0.3687], ["O", 0.5306, 0.26, 0.5571], ["O", 0.0788, 0.9244, 0.0001], ["O", 0.8718, 0.7552, 0.8254], ["Nb", 0.7129, 0.545, 0.6769], ["Sn", 0.8512, 0.1727, 0.8935], ["Sn", 0.8728, 0.2975, 0.3942], ["O", 0.9911, 0.7668, 0.1686], ["O", 0.4435, 0.6423, 0.1535], ["O", 0.2144, 0.2799, 0.4478], ["O", 0.1776, 0.1166, 0.103], ["O", 0.2123, 0.5333, 0.5442], ["O", 0.0979, 0.5243, 0.7744], ["Nb", 0.428, 0.8781, 0.9699], ["Sn", 0.0881, 0.6762, 0.2895], ["Sn", 0.9261, 0.1241, 0.6389], ["O", 0.9029, 0.8548, 0.4024], ["O", 0.618, 0.5189, 0.272], ["O", 0.1767, 0.9098, 0.5871], ["O", 0.6083, 0.2962, 0.857], ["O", 0.2847, 0.4805, 0.0292], ["O", 0.642, 0.799, 0.1049], ["O", 0.1853, 0.234, 0.914], ["O", 0.6985, 0.8023, 0.4978], ["O", 0.0012, 0.0353, 0.4849], ["O", 0.0174, 0.2167, 0.3421], ["O", 0.341, 0.126, 0.5591], ["Sn", 0.6298, 0.2353, 0.6968], ["Nb", 0.3981, 0.2556, 0.4814], ["Nb", 0.6021, 0.9328, 0.2045], ["Sn", 0.1308, 0.4262, 0.4491], ["O", 0.7121, 0.2985, 0.3563], ["O", 0.5976, 0.6601, 0.693], ["O", 0.2038, 0.792, 0.2148], ["O", 0.4072, 0.8811, 0.7875], ["O", 0.923, 0.738, 0.5772], ["O", 0.3071, 0.6614, 0.3804], ["Nb", 0.6443, 0.4256, 0.9453], ["Nb", 0.1845, 0.451, 0.1419], ["O", 0.5119, 0.6678, 0.4751], ["O", 0.6785, 0.3952, 0.6584], ["Nb", 0.2993, 0.1326, 0.954], ["O", 0.8352, 0.1986, 0.524], ["Sn", 0.9723, 0.8823, 0.8529], ["Sn", 0.3693, 0.7677, 0.2468], ["O", 0.7075, 0.1243, 0.9669], ["O", 0.2985, 0.9743, 0.9617], ["O", 0.4113, 0.5123, 0.6406], ["O", 0.2539, 0.3445, 0.6926]]}, "structure_after_r2scan": {"lattice_angstrom": [[11.763, 0.129, -0.121], [0.129, 11.732, -0.075], [-0.121, -0.075, 11.94]], "sites_fractional": [["O", 0.7625, 0.9506, 0.173], ["Nb", 0.552, 0.8341, 0.4459], ["Nb", 0.3709, 0.5723, 0.4831], ["Nb", 0.1545, 0.1273, 0.4828], ["Sn", 0.8812, 0.8551, 0.2395], ["O", 0.4499, 0.1708, 0.9095], ["O", 0.3915, 0.1623, 0.0985], ["O", 0.2104, 0.0755, 0.346], ["Sn", 0.6964, 0.381, 0.2114], ["O", 0.8542, 0.5553, 0.7173], ["O", 0.4421, 0.8799, 0.1276], ["O", 0.8146, 0.347, 0.9423], ["Sn", 0.6352, 0.6384, 0.1891], ["O", 0.4861, 0.7189, 0.9016], ["O", 0.9243, 0.558, 0.9798], ["O", 0.6807, 0.5275, 0.8366], ["O", 0.1279, 0.7971, 0.4335], ["O", 0.4034, 0.4225, 0.433], ["O", 0.9242, 0.0247, 0.9389], ["Nb", 0.5696, 0.1475, 0.025], ["Sn", 0.1608, 0.2387, 0.7686], ["Sn", 0.0127, 0.8877, 0.5304], ["Nb", 0.0287, 0.062, 0.0818], ["Nb", 0.8401, 0.6967, 0.4504], ["O", 0.4854, 0.4687, 0.9393], ["O", 0.3113, 0.6179, 0.8182], ["O", 0.944, 0.4214, 0.4871], ["O", 0.5738, 0.064, 0.1567], ["O", 0.7554, 0.5835, 0.5151], ["Nb", 0.9133, 0.4191, 0.0473], ["O", 0.1466, 0.6061, 0.1382], ["Sn", 0.2832, 0.8489, 0.4887], ["O", 0.3082, 0.7225, 0.5964], ["O", 0.6949, 0.504, 0.078], ["O", 0.1276, 0.4905, 0.3012], ["O", 0.0692, 0.3844, 0.0586], ["Sn", 0.2963, 0.1564, 0.231], ["O", 0.2997, 0.7456, 0.0162], ["O", 0.7871, 0.1404, 0.7538], ["O", 0.8671, 0.4131, 0.1931], ["Sn", 0.1347, 0.7622, 0.0589], ["O", 0.0789, 0.736, 0.8954], ["Sn", 0.4313, 0.7052, 0.7283], ["Sn", 0.232, 0.5156, 0.7048], ["O", 0.5407, 0.9731, 0.9592], ["O", 0.0865, 0.2071, 0.62], ["O", 0.9443, 0.2013, 0.0561], ["O", 0.9872, 0.962, 0.7033], ["Sn", 0.4055, 0.0287, 0.6847], ["Sn", 0.9601, 0.6228, 0.828], ["O", 0.2444, 0.3159, 0.2248], ["O", 0.9821, 0.9999, 0.2081], ["O", 0.5584, 0.0851, 0.7046], ["O", 0.9908, 0.2078, 0.8041], ["O", 0.5475, 0.7616, 0.2866], ["Sn", 0.3843, 0.5976, 0.9798], ["O", 0.3779, 0.8663, 0.3589], ["O", 0.6026, 0.9505, 0.351], ["O", 0.6099, 0.2975, 0.0885], ["O", 0.2777, 0.1033, 0.7791], ["O", 0.7759, 0.7215, 0.2882], ["O", 0.4455, 0.9096, 0.556], ["O", 0.4244, 0.1869, 0.3422], ["O", 0.9703, 0.636, 0.3816], ["O", 0.5321, 0.2514, 0.5558], ["O", 0.0814, 0.9187, 0.0051], ["O", 0.8679, 0.769, 0.828], ["Nb", 0.7058, 0.5464, 0.6673], ["Sn", 0.851, 0.1789, 0.9084], ["Sn", 0.8731, 0.282, 0.4271], ["O", 0.9977, 0.7544, 0.1739], ["O", 0.454, 0.6249, 0.1401], ["O", 0.2271, 0.2846, 0.4672], ["O", 0.1842, 0.1024, 0.1064], ["O", 0.1957, 0.52, 0.5342], ["O", 0.0813, 0.5186, 0.772], ["Nb", 0.4333, 0.8682, 0.9597], ["Sn", 0.1135, 0.6751, 0.3014], ["Sn", 0.9329, 0.1279, 0.6581], ["O", 0.8946, 0.8677, 0.4034], ["O", 0.6291, 0.5094, 0.2933], ["O", 0.1818, 0.969, 0.5582], ["O", 0.6212, 0.2923, 0.8418], ["O", 0.2894, 0.4704, 0.0372], ["O", 0.6463, 0.7769, 0.0988], ["O", 0.1896, 0.2333, 0.9323], ["O", 0.6907, 0.7985, 0.4991], ["O", 0.9945, 0.0571, 0.5028], ["O", 0.0375, 0.2385, 0.3929], ["O", 0.3254, 0.1306, 0.5566], ["Sn", 0.6462, 0.2273, 0.6858], ["Nb", 0.4008, 0.2614, 0.475], ["Nb", 0.6102, 0.9096, 0.1942], ["Sn", 0.1037, 0.4066, 0.4414], ["O", 0.7431, 0.2686, 0.3259], ["O", 0.5876, 0.6619, 0.6816], ["O", 0.2071, 0.8026, 0.2121], ["O", 0.4069, 0.8767, 0.7748], ["O", 0.9274, 0.753, 0.5782], ["O", 0.2887, 0.6469, 0.3524], ["Nb", 0.6344, 0.4243, 0.9324], ["Nb", 0.1881, 0.4417, 0.1454], ["O", 0.4879, 0.6709, 0.4666], ["O", 0.6788, 0.3938, 0.6459], ["Nb", 0.3064, 0.1265, 0.9592], ["O", 0.8142, 0.2045, 0.5588], ["Sn", 0.9792, 0.8852, 0.8578], ["Sn", 0.3729, 0.7557, 0.226], ["O", 0.7129, 0.1205, 0.9784], ["O", 0.3008, 0.9671, 0.9517], ["O", 0.3955, 0.5353, 0.6385], ["O", 0.2647, 0.353, 0.7214]]}, "run_times": ["r²SCAN and HSE06 on the channel in our DFT code, 2 runs (3 to 12 atoms): 22 to 28 s each on 16 vCPUs (AMD EPYC, Intel Xeon).", "melt, quench and vibrations of the glass with PET-MAD, 6 runs (112 atoms): 1,135 to 2,497 s each on 4 vCPUs (AMD EPYC, Intel Xeon).", "r²SCAN relaxation of the glass in our DFT code, 6 runs (112 atoms): 429 to 969 s each on 16 vCPUs (AMD EPYC, Intel Xeon).", "levels of the glass in our DFT code, once with HSE06 and twice with dielectric-dependent PBE0, 6 runs (112 atoms): 413 to 642 s each on 16 vCPUs (AMD EPYC).", "melt and quench of the film with PET-MAD, 16 runs (124 atoms): 778 to 4,489 s each on 4 vCPUs (AMD EPYC, Intel Xeon).", "relaxation of the sheet on the film with PET-MAD and D3, 16 runs (160 atoms): 489 to 1,109 s each on 4 vCPUs (AMD EPYC).", "r²SCAN+rVV10 relaxation of the stack in our DFT code, 16 runs (160 atoms): 60 to 154 s each on 16 vCPUs (AMD EPYC, Intel Xeon)."]}